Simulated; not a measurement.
{"formula": "LiMgPO4", "space_group": "Pnma", "property": "the electronic and static permittivities, Born charges and optical vibrations at Γ", "method": {"name": "the dielectric response, starting from the crystal as relaxed in HSEsol", "program": "our DFT code", "run_in": "HSEsol", "as_run": ["Our DFT code calculated the response to a field and the vibrations at Γ by perturbation theory in HSEsol, for the relaxed crystal. The force constants come from a coarser k-mesh than usual, and are corrected by the change that r²SCAN shows between the two."], "by_quantity": ["birefringence: HSEsol, of the electrons alone, at long wavelengths; in size", "refractive index: HSEsol, of the electrons alone, at long wavelengths"], "in_general": "Perturbation theory gives the electronic permittivity and, except in most magnets, the Born charges. Where it can't take the ground state's functional, another stands in. Harmonic vibrations give the ions' part. Against measurements, r²SCAN's electronic permittivity was typically 5% off (HSE06's 2%), at worst 31% high or 66% low, and the top frequency 3%. Across 120 crystals, r²SCAN's static permittivity was typically 4% off below 20, and 21% above. Our DFT code gives the electrons' response and force constants. A repeat uses VASP. Our own scripts take slopes where runs give only forces or Berry phases, impose symmetry and sum rules, find the modes, and apply Gonze and Lee's formulas."}, "notes": ["Our DFT code calculated the response to a field and the vibrations at Γ by perturbation theory in HSEsol, for the relaxed crystal. The force constants come from a coarser k-mesh than usual, and are corrected by the change that r²SCAN shows between the two."], "structure": {"cell": {"a": 10.068, "b": 5.854, "c": 4.647}, "sites": [["Li", "4a", 0, 0, 0], ["Mg", "4c", 0.2227, 0.25, 0.483], ["P", "4c", 0.4057, 0.25, 0.9175], ["O", "4c", 0.0476, 0.25, 0.7006], ["O", "4c", 0.3997, 0.25, 0.2436], ["O", "8d", 0.1658, 0.5432, 0.2801]], "relaxed_in": "HSEsol", "starting_structure": "a measured one from the Crystallography Open Database"}, "values": {"electronic_permittivity": 2.56, "static_permittivity": 7.1, "refractive_index": 1.6, "birefringence": 0.018, "lowest_optical_vibration_at_Γ_in_cm⁻¹": 121, "highest_vibration_at_Γ_without_the_longitudinal_shift_in_cm⁻¹": 1183, "highest_vibration_at_Γ_with_the_longitudinal_shift_in_cm⁻¹": 1221}, "notes_on_the_results": {"notes": ["Electronic permittivity ε∞, with the ions held: 2.54 along a, 2.54 along b and 2.60 along c, with a mean of 2.56. Well below the gap and above the vibrations, the mean gives a refractive index of 1.600, and the birefringence is 0.018.", "Born charges in e, as means over directions: Li +1.09 (principal values +0.79, +1.15 and +1.31), Mg +2.15, P +3.26, O1 −1.60 (principal values −2.16, −1.33 and −1.31), O2 −1.62 (principal values −2.37, −1.25 and −1.23), O3 −1.64 (principal values −2.22, −1.47 and −1.22).", "Static permittivity, with the ions free and the cell held: 7.02 along a, 7.20 along b and 7.21 along c, with a mean of 7.14. Of the 4.58 that the ions add to the mean, 0.45 comes from the vibration at 207 cm⁻¹ (kinetic energy 91% Li), 0.41 from that at 400 cm⁻¹ (56% Mg, 26% O and 19% Li) and 0.41 from that at 390 cm⁻¹ (36% Mg, 33% Li and 31% O). The polar vibrations' mean frequency, weighted by what each adds and taken over inverse squares, is 318 cm⁻¹.", "Optical vibrations at Γ, without the longitudinal shift, run from 121 to 1183 cm⁻¹, and number 81. The lowest one's kinetic energy is 49% O, 28% P and 14% Li, and the highest one's 56% O and 42% P. With the field that a long polar wave brings, the highest frequency in any direction is 1221 cm⁻¹."]}, "run_times": {"this_calculation": ["Our DFT code, HSEsol DFPT Γ-point phonons with their ground state (28 atoms, 18 k-points): 18 min on 16 vCPUs (AMD EPYC).", "Our DFT code, r²SCAN DFPT Γ-point phonons with their ground state, 2 runs (28 atoms): 27 s (18 k-points) and 35 s (36 k-points) on 16 vCPUs (AMD EPYC).", "Our DFT code, HSEsol single point (28 atoms, 12 k-points): 20 s on 16 vCPUs (AMD EPYC).", "Our DFT code, HSEsol DFPT permittivity and Born charges with their ground state (28 atoms, 12 k-points): 3.7 min on 16 vCPUs (Intel Xeon).", "Together these used 6.1 vCPU-hours."]}}